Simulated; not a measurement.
{"formula": "Cr13Mn3", "space_group": "Amm2", "property": "electric field gradients and quadrupole couplings", "method": {"name": "r²SCAN", "program": "dft", "known_error": "In our tests on 74 crystals, none a known magnet or with a U, 83 quadrupole couplings lay typically 10% from the measured ones, but small ones can be far off, and in four salts with nearly degenerate d orbitals Fe's Mössbauer splittings were mostly 1.6 to 3 times too large."}, "notes": ["The gradients are for atoms at rest. Vzz is the tensor's principal value of largest size. A coupling is the size of eQVzz/h, for the isotope's tabulated quadrupole moment Q (Stone, IAEA, INDC(NDS)-0833, 2021). A site's number counts its element's sites in the structure's order.", "The gradients are those of the magnetic state, whose order, uneven filling of the orbitals or slight distortion can give a site a gradient or an asymmetry that the structure's symmetry forbids. Where it makes a site's atoms differ, the largest is given. An NQR line leaves out the hyperfine field of that order, which would split it.", "The remaining notes are on the crystal's structure and ground state.", "r²SCAN puts the magnetic metals Cr, Fe and Co too low in energy beside many of their compounds, so one that has been made can seem unstable, most of all where that element is among its competing phases.", "r²SCAN can give a metal moments that are too large, or that the real one lacks, and can choose the wrong order.", "r²SCAN's large moments on Cr made several metals' volumes over 5% too large in our tests."], "caution": "Some of these results are doubtful; see the notes after them.", "values": {"sites": {"Cr1": {"Vzz_1e21_V_per_m2": 0.16, "asymmetry": 0.19, "isotope": "53Cr", "quadrupole_coupling_size_MHz": 0.574, "highest_NQR_line_MHz": 0.288}, "Cr2": {"Vzz_1e21_V_per_m2": 0.14, "asymmetry": 0.08, "isotope": "53Cr", "quadrupole_coupling_size_MHz": 0.519, "highest_NQR_line_MHz": 0.26}, "Cr3": {"Vzz_1e21_V_per_m2": 0.26, "asymmetry": 0.33, "isotope": "53Cr", "quadrupole_coupling_size_MHz": 0.93, "highest_NQR_line_MHz": 0.474}, "Cr4": {"Vzz_1e21_V_per_m2": -0.19, "asymmetry": 0.83, "isotope": "53Cr", "quadrupole_coupling_size_MHz": 0.706, "highest_NQR_line_MHz": 0.392}, "Cr5": {"Vzz_1e21_V_per_m2": 0.18, "asymmetry": 0.75, "isotope": "53Cr", "quadrupole_coupling_size_MHz": 0.645, "highest_NQR_line_MHz": 0.351}, "Cr6": {"Vzz_1e21_V_per_m2": 0.17, "asymmetry": 0.46, "isotope": "53Cr", "quadrupole_coupling_size_MHz": 0.602, "highest_NQR_line_MHz": 0.311}, "Cr7": {"Vzz_1e21_V_per_m2": 0.12, "asymmetry": 0.52, "isotope": "53Cr", "quadrupole_coupling_size_MHz": 0.443, "highest_NQR_line_MHz": 0.231}, "Mn1": {"Vzz_1e21_V_per_m2": 0.19, "asymmetry": 0.79, "Vzz_axis": "along c", "isotope": "55Mn", "quadrupole_coupling_size_MHz": 1.55, "highest_NQR_line_MHz": 0.424}, "Mn2": {"Vzz_1e21_V_per_m2": 0.43, "asymmetry": 0.36, "Vzz_axis": "at 45° to its shortest bond (to Cr)", "isotope": "55Mn", "quadrupole_coupling_size_MHz": 3.42, "highest_NQR_line_MHz": 1.0}}}, "structure": {"cell": {"a": 5.97, "b": 8.459, "c": 8.464}, "sites": [["Cr", "2a", 0, 0, 0], ["Cr", "2a", 0, 0, 0.4977], ["Cr", "2b", 0.5, 0, 0.0002], ["Cr", "4c", 0.2493, 0, 0.248], ["Cr", "4d", 0, 0.2486, 0.2487], ["Cr", "4e", 0.5, 0.251, 0.7487], ["Cr", "8f", 0.2494, 0.2494, -0.0013], ["Mn", "2b", 0.5, 0, 0.4964], ["Mn", "4c", 0.2493, 0, 0.7495]], "relaxed_in": "r²SCAN", "starting_structure": "a calculated one from the Alexandria database"}, "ground_state": {"method": "r²SCAN", "program": "dft", "energy_above_hull_meV_per_atom": 24, "magnetic_order": "ferrimagnetic"}, "notes_on_the_results": {"notes": ["At Mn1, a coarser mesh of k-points changes the gradient by 12%.", "At Mn2, a coarser mesh of k-points changes the gradient by 6%.", "By Löwdin's projections, Mn1's d orbitals hold 5.58 electrons, and dxy + dx²−y² − (dxz + dyz)/2 − dz² is +0.01, with z along the axis of Vzz; Mn2's d orbitals hold 5.57 electrons, and dxy + dx²−y² − (dxz + dyz)/2 − dz² is 0.00, with z along the axis of Vzz. These counts move charge from anions to cations, so they compare only between sites with like neighbours, and to about 0.03 electron. A positive imbalance makes Vzz more positive, but uneven p orbitals, which aren't counted, often outweigh it.", "At Cr1, Cr2, Cr3, Cr4, Cr5, Cr6 and Cr7, a coarser mesh of k-points may change the gradient by up to a quarter, or by 0.04 × 10²¹ V/m² where it is small.", "Where the asymmetry is near 1, Vzz's sign and axis say little."]}, "run_times": {"this_property": ["r²SCAN single point with electric field gradients, 2 runs (16 atoms, spin-polarised): 71 s (420 k-points) and 3.0 min (864 k-points) on 16 vCPUs (AMD EPYC).", "r²SCAN single point (16 atoms, 420 k-points, spin-polarised): 2.0 min on 16 vCPUs (AMD EPYC).", "Together these used 98 vCPU-minutes."]}}